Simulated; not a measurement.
{"formula": "MgNiZn3", "space_group": "P1", "property": "relaxed structure and formation energy", "method": {"name": "r²SCAN", "program": "dft", "known_error": "On alloys and other crystals with few anions or none in our tests, it missed measured formation enthalpies by 0.05 eV per atom and volumes by 1.5% on average. Its competing phases and elements may have used any of our builds. Put on one zero, their energies agreed within 0.13 meV per atom in nine of ten, but about one magnetic run in fifty ended in another state."}, "notes": ["A learned potential took the relaxation's first steps, and DFT finished it. No distortion of lower symmetry was looked for, except any that an order of spins or orbitals brings, so the crystal may be unstable against one.", "The hull is built from a list of measured and predicted phases of these elements, in the same method. Most of those were relaxed by a learned potential and then loosely by DFT, which in a few left the potential's cell as it was.", "In our tests the cohesive energies of 22 transition metals missed by 0.4 eV per atom on average, and a compound carries its elements' errors in proportion.", "The states at the Fermi level are averaged over about 0.1 eV.", "A label such as Mg1 counts that element's sites, in the structure's order.", "The formation energy is relative to hcp Mg, ferromagnetic fcc Ni and hcp Zn.", "Our list of phases has no other structure of this formula, so none was compared."], "structure": {"cell": {"a": 4.934, "b": 4.985, "c": 6.227, "alpha": 73.27, "beta": 75.95, "gamma": 88.13}, "sites": [["Mg", "1a", 0, 0, 0], ["Mg", "1a", 0.3925, 0.8847, 0.3634], ["Ni", "1a", 0.051, 0.593, 0.7981], ["Ni", "1a", 0.8766, 0.097, 0.5131], ["Zn", "1a", 0.2021, 0.4276, 0.1607], ["Zn", "1a", 0.3117, 0.2982, 0.5627], ["Zn", "1a", 0.5271, 0.7962, 0.824], ["Zn", "1a", 0.5796, 0.2852, 0.8512], ["Zn", "1a", 0.702, 0.4303, 0.1821], ["Zn", "1a", 0.8635, 0.6207, 0.473]], "relaxed_in": "r²SCAN", "before_relaxation": {"source": "a calculated one from the Alexandria database", "space_group": "P1", "cell": {"a": 4.985, "b": 5.026, "c": 6.4, "alpha": 72.87, "beta": 75.64, "gamma": 87.67}, "sites": [["Mg", "1a", 0, 0, 0], ["Mg", "1a", 0.3912, 0.884, 0.36], ["Ni", "1a", 0.0493, 0.6004, 0.7928], ["Ni", "1a", 0.876, 0.0969, 0.5056], ["Zn", "1a", 0.2012, 0.4273, 0.1548], ["Zn", "1a", 0.3081, 0.2943, 0.5617], ["Zn", "1a", 0.5245, 0.7971, 0.8161], ["Zn", "1a", 0.5815, 0.2841, 0.8467], ["Zn", "1a", 0.6997, 0.4315, 0.1781], ["Zn", "1a", 0.8642, 0.6201, 0.4685]]}}, "values": {"formation_energy_eV_per_atom": -0.163, "energy_above_hull_meV_per_atom": 70, "cohesive_energy_eV_per_atom": 2.32, "band_gap_eV": 0.0, "states_at_fermi_level_per_eV_per_atom": 0.28, "unenhanced_sommerfeld_coefficient_mJ_per_K2_per_mol_of_atoms": 0.66, "density_g_per_cm3": 6.52, "volume_Å3_per_atom": 14.22, "magnetic_order": "none", "dimensions_of_bonding": 3, "is_polar": true, "nearest_neighbours_Å": {"Ni–Zn": 2.39, "Zn–Zn": 2.44, "Mg–Ni": 2.65, "Mg–Zn": 2.67}, "neighbours": {"Mg1": "4 Ni at 2.65 to 3.28 Å, 10 Zn at 2.68 to 3.12 Å and 2 Mg at 3.24 Å", "Mg2": "11 Zn at 2.67 to 3.42 Å, 3 Ni (1 at 2.78, 1 at 2.82 and 1 at 3.08 Å) and 2 Mg at 3.24 Å", "Ni1": "7 Zn at 2.39 to 2.73 Å, 3 Mg (1 at 2.65, 1 at 2.82 and 1 at 2.85 Å) and 1 Ni at 2.87 Å", "Ni2": "8 Zn at 2.42 to 2.91 Å, 4 Mg at 2.78 to 3.28 Å and 1 Ni at 2.87 Å", "Zn1 and Zn5": "6 Zn at 2.44 to 2.74 Å, 2 Ni at 2.46 to 2.56 Å and 4 Mg at 2.87 to 3.17 Å [icosahedron]", "Zn2": "6 Zn at 2.46 to 3.06 Å, 3 Ni (1 at 2.48, 1 at 2.52 and 1 at 2.91 Å) and 3 Mg (1 at 2.67, 1 at 2.79 and 1 at 2.83 Å)", "Zn3": "3 Ni (1 at 2.42, 1 at 2.65 and 1 at 2.73 Å), 6 Zn at 2.51 to 2.89 Å and 4 Mg at 2.84 to 3.42 Å", "Zn4": "6 Zn at 2.46 to 2.58 Å, 3 Ni (1 at 2.65, 1 at 2.73 and 1 at 3.02 Å) and 3 Mg (1 at 2.68, 1 at 3.05 and 1 at 3.17 Å)", "Zn6": "3 Ni (1 at 2.39, 1 at 2.46 and 1 at 2.55 Å), 6 Zn at 2.56 to 3.06 Å and 3 Mg (1 at 2.77, 1 at 2.80 and 1 at 2.94 Å)"}, "lowest_mixture_of_other_formulas": [{"formula": "Mg2NiZn3", "space_group": "R-3m", "share_of_atoms": 0.6, "formation_energy_eV_per_atom": -0.253, "structure_is_from": "Alexandria"}, {"formula": "Ni16Zn53", "space_group": "Cmce", "share_of_atoms": 0.373, "formation_energy_eV_per_atom": -0.201, "structure_is_from": "the Materials Project"}, {"formula": "NiZn", "space_group": "P4/mmm", "share_of_atoms": 0.027, "formation_energy_eV_per_atom": -0.254, "structure_is_from": "the Materials Project"}], "energy_above_that_mixture_meV_per_atom": 70}, "notes_on_the_results": {"notes": ["No lower state came from starting with parallel or opposed spins.", "Its electrons could fill whole bands, but these overlap the next by at least 1.45 eV."]}, "run_times": {"relaxation_and_ground_state": ["The learned potential PET-OMat, first guess at the structure, which DFT may not use (10 atoms): 6 s on 4 vCPUs (AMD EPYC).", "r²SCAN single point (10 atoms, 75 k-points, spin-polarised): 26 s on 4 vCPUs (AMD EPYC).", "r²SCAN single point, 13 runs: from 8 s (10 atoms, 245 k-points, light settings) to 30 s (20 atoms, 144 k-points, spin-polarised, light settings) on 16 vCPUs (AMD EPYC), summing to 4.1 min.", "r²SCAN relaxation, 2 runs (10 atoms): 19 s (288 k-points, 5 steps) and 36 s (630 k-points, 4 steps) on 16 vCPUs (AMD EPYC).", "r²SCAN single point with band energies (10 atoms, 336 k-points, bands at 817 k-points): 33 s on 16 vCPUs (AMD EPYC).", "Together these used 91 vCPU-minutes."]}}